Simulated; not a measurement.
{"formula": "MnH10As4O16", "space_group": "P-1", "property": "altermagnetism and spin splitting", "method": {"name": "r²SCAN+U+rVV10 (U = 1.7 eV on Mn)", "program": "dft", "known_error": "Its classing of a given order agreed with a second analysis for all 137 antiferromagnets in our tests, so it is as sure as the calculated order and structure."}, "notes": ["The remaining notes are on the crystal's structure and ground state.", "In our tests on oxides of divalent Mn or Ni, the gap in r²SCAN with a U was mostly too narrow, by up to 1.8 eV.", "r²SCAN+U+rVV10 can choose the wrong magnetic order, or give one to a crystal that really has none."], "structure": {"cell": {"a": 5.516, "b": 7.324, "c": 8.308, "alpha": 99.27, "beta": 99.06, "gamma": 92.28}, "sites": [["Mn", "1a", 0, 0, 0], ["H", "2i", 0.0028, 0.3597, 0.2497], ["H", "2i", 0.2199, 0.1398, 0.5715], ["H", "2i", 0.3452, 0.3274, 0.956], ["H", "2i", 0.3842, 0.9038, 0.2682], ["H", "2i", 0.4084, 0.415, 0.3629], ["As", "2i", 0.0384, 0.3289, 0.7434], ["As", "2i", 0.4244, 0.8288, 0.7722], ["O", "2i", 0.0963, 0.2309, 0.5522], ["O", "2i", 0.14, 0.8172, 0.8143], ["O", "2i", 0.1149, 0.4811, 0.2895], ["O", "2i", 0.1252, 0.8176, 0.177], ["O", "2i", 0.3089, 0.4097, 0.8705], ["O", "2i", 0.347, 0.1655, 0.0697], ["O", "2i", 0.4368, 0.6466, 0.6155], ["O", "2i", 0.4517, 0.0259, 0.6849]], "relaxed_in": "r²SCAN+U+rVV10 (U = 1.7 eV on Mn)", "starting_structure": "a calculated one from the Open Quantum Materials Database"}, "values": {"is_altermagnet": false, "largest_spin_moment_within_a_sphere_μB": 4.24}, "ground_state": {"method": "r²SCAN+U+rVV10", "program": "dft", "energy_above_hull_meV_per_atom": 18, "magnetic_order": "antiferromagnetic"}, "notes_on_the_results": {"notes": ["In the calculated order, spins are opposed in all of the Mn–Mn pairs at 5.52 Å and in all at 7.32 Å. The real crystal's pattern can be another.", "It isn't an altermagnet, since a translation takes one spin's atoms to the other's, which makes the two spins' bands the same at every k-point. None of the orders that were searched is one."]}}